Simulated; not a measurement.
{"material": "amorphous Si₆₃Y₂₅Al₁₂ oxynitride with 23% N", "nominal_atomic_percent": {"Al": 4.57, "N": 14.25, "O": 47.7, "Si": 23.97, "Y": 9.51}, "how_its_cells_were_made": "The learned potential PET-MAD-S 1.6 cooled 6 melts of about 99 atoms (starting temperature 3800 to 4300 K) at 83 to 95 K/ps, with its pressure corrected to DFT's, to 45% of their starting temperature, and then to 300 K in a few ps. VASP, in r²SCAN+rVV10 without spin, then relaxed each glass's atoms and volume at 0 K. Springs kept the hot anions from pairing. So fast a quench leaves more disorder than a real glass has, and the composition may really crystallise or unmix.", "cell": "Number 4 of 6. One cell's values scatter about the glass's.", "atoms_in_the_cell": {"Al": 4, "N": 14, "O": 48, "Si": 24, "Y": 10}, "structure": {"method": "A learned potential's quench, last relaxed in r²SCAN+rVV10 by our DFT code.", "cubic_cell_side_angstrom": 10.82, "positions_angstrom": {"Al": [[5.37, 4.94, 4.08], [1.47, 6.6, 1.79], [9.66, 6.66, 0.98], [3.05, 7.49, 4.32]], "N": [[6.19, 0.13, 7.64], [3.2, 6.53, 5.96], [8.53, 8.03, 0.09], [7.12, 5.48, 4.33], [4.93, 3.83, 10.24], [0.54, 5.45, 9.44], [4.8, 4.19, 2.21], [7.56, 8.92, 6.95], [4.56, 4.14, 5.51], [1.95, 4.23, 6.72], [10.63, 3.09, 0.09], [5.95, 6.0, 0.89], [2.24, 3.89, 1.3], [2.02, 10.11, 1.48]], "O": [[2.79, 2.64, 8.84], [4.92, 8.49, 7.9], [4.44, 6.34, 3.43], [8.94, 5.43, 10.72], [7.92, 1.71, 9.83], [10.17, 10.14, 2.42], [10.74, 3.6, 3.03], [9.72, 5.21, 5.11], [0.7, 1.71, 7.63], [4.2, 5.1, 8.08], [8.91, 7.79, 4.18], [10.35, 9.82, 6.18], [3.96, 9.83, 9.96], [1.73, 6.6, 3.52], [9.17, 6.1, 7.77], [2.85, 3.16, 3.83], [7.9, 4.05, 6.57], [8.15, 2.94, 4.38], [3.89, 8.76, 3.38], [5.16, 9.47, 5.53], [0.32, 7.92, 1.27], [5.86, 10.43, 3.04], [0.83, 1.67, 1.99], [5.08, 1.7, 4.71], [0.61, 6.88, 6.95], [3.13, 6.5, 1.05], [8.76, 10.19, 9.05], [10.55, 9.98, 10.65], [6.18, 8.66, 1.11], [10.3, 8.07, 8.83], [2.43, 8.1, 8.27], [8.08, 6.84, 2.09], [6.48, 8.08, 3.76], [6.86, 5.07, 8.67], [7.08, 3.19, 1.02], [0.14, 5.52, 1.47], [8.07, 0.86, 1.55], [3.19, 10.57, 7.68], [10.61, 1.3, 5.04], [8.38, 0.1, 4.48], [8.68, 0.83, 6.98], [2.26, 0.44, 3.98], [9.32, 3.76, 8.77], [3.48, 1.52, 1.92], [2.05, 8.65, 5.54], [5.71, 0.94, 0.2], [5.65, 2.84, 7.84], [2.94, 1.92, 6.25]], "Si": [[7.64, 6.94, 3.7], [10.1, 4.48, 10.13], [2.06, 0.67, 2.43], [4.46, 5.98, 1.82], [7.8, 10.42, 7.75], [5.46, 4.2, 8.69], [1.97, 2.68, 7.41], [3.49, 5.0, 6.56], [3.85, 2.63, 5.07], [7.17, 1.63, 0.42], [8.33, 4.42, 4.98], [2.13, 7.56, 6.75], [3.59, 9.24, 8.51], [5.87, 4.22, 0.76], [5.32, 9.24, 3.96], [0.64, 3.37, 1.55], [0.43, 9.6, 1.33], [8.28, 4.73, 7.99], [10.69, 6.53, 8.41], [9.52, 0.28, 5.62], [3.38, 3.14, 2.24], [7.06, 7.37, 0.76], [9.46, 8.98, 9.91], [5.9, 9.36, 6.96]], "Y": [[2.63, 4.51, 9.96], [9.58, 1.67, 3.08], [1.66, 0.02, 5.93], [4.62, 1.2, 9.04], [4.44, 10.12, 1.24], [6.71, 1.97, 6.05], [9.99, 1.51, 9.35], [7.96, 9.72, 2.55], [0.94, 4.77, 4.61], [9.38, 7.88, 6.2]]}}, "density": {"method": "The volume that VASP's r²SCAN+rVV10 gave after the learned potential's quench.", "known_error": "It was 4% from the measured density (root mean square) in 45 oxide glasses and dense films.", "g_per_cm3": 3.45}, "thermal_conductivity": {"method": "Calculated by the harmonic theory of Allen and Feldman, in r²SCAN+rVV10 without spin, by our plane-wave PAW DFT code. That relaxed the cell's atoms again at its volume, to 0.003 eV/Å, and found its force constants by perturbation theory, at 500 eV and Γ. They were interpolated to 4×4×4 wavevectors, with the long-ranged forces of the Born charges. A mode's diffusivity sums its couplings to the others by the heat flux, and we gave that sum's delta function a Gaussian's standard deviation of 1.4 meV, which is four spacings of the lower half of the modes. The modes have Bose–Einstein statistics, and the structure is frozen at every temperature. Anharmonicity, the long free paths of sound waves, any electrons' heat and a film's interfaces are left out.", "known_error": "It usually reads low, and it failed its check on films. For about 55 bulk oxide glasses at room temperature, it gave a median 0.8 of the measured value, and 0.65 to 1.1 for eight in ten. About a quarter of those were measured as diffusivities, which we multiplied by our own heat capacities. For 19 oxide and nitride films the median was 0.8 too, but that range was 0.5 to 1.6, and it predicted the changes between one laboratory's films no better than assuming none. In–Zn and In–Ga–Zn oxides read 0.45 to 0.75, and no oxide of Hf or Zr could be checked. Other temperatures are nearly unchecked, and the cold values can be much lower still, as Si₃N₄'s was at 100 K.", "cautions": ["Some of these results are doubtful; see the notes after them."], "at_300_k_w_per_m_k": 0.855, "along_x_y_and_z_at_300_k_w_per_m_k": [0.866, 0.819, 0.879], "by_temperature_w_per_m_k": {"100 K": 0.413, "150 K": 0.582, "200 K": 0.701, "250 K": 0.789, "300 K": 0.855, "400 K": 0.945, "500 K": 1.0, "600 K": 1.04}, "notes_on_the_results": {"cautions": ["In this cell, some interpolated modes away from Γ are imaginary, and are left out."]}}, "dielectric_response": {"method": "Perturbation theory in r²SCAN+rVV10 by our DFT code, on a shifted 2×2×2 mesh, with the ions' part from the harmonic modes at Γ. One soft mode can dominate that part in a cell.", "known_error": "These weren't themselves checked against measurements. In 356 oxide cells both constants were a median 2% above those of a method in VASP, whose static constant erred by about 25% against measured oxides. That one was 1.6 to 1.8 times too high for five of nine films with much La or Zr, and only 0.4 to 0.6 of the four highest measured constants, those of Nb₂O₅, SrTa₂O₆, LaLuO₃ and a bismuth borate.", "electronic_dielectric_constant": 3.16, "static_dielectric_constant": 8.73, "mean_born_charges_e": {"Al": 2.79, "N": -2.24, "O": -1.94, "Si": 3.16, "Y": 3.72}}, "run_times": ["r²SCAN+rVV10 relaxation, perturbation theory with a field and Allen–Feldman sums in our DFT code (100 atoms): 427 s on 16 vCPUs (AMD EPYC)."]}